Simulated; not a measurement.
{"formula": "Ag2CdZn3Ga2S8", "space_group": "P1", "property": "point defect", "of": {"defect": "Ga vacancy", "site": ["Ga", "1a", 0.4896, 0.3445, 1.0032]}, "method": {"name": "r²SCAN supercell at one k-point, searched from several starting structures in PBEsol, corrected for its size, and set against HSE06's band edges", "program": "VASP 6.6.1, with our DFT code for the band edges and the permittivity, and pydefect 0.10.1 for the correction", "known_error": "This sort of defect wasn't checked systematically, but donors' levels deeper than 0.1 eV were 0.4 eV from measured ones on average, and anion vacancies' 0.6 eV; formation energies were 0.5 eV off for Schottky and Frenkel pairs, nearly all in halides, and a like calculation of neutral oxygen vacancies was 0.8 eV off."}, "notes": ["At a charge of −1 or above, the vacancy's holes can bond the anions around it in many ways. So further starting structures brought those anions together, or moved one towards the empty site. The most promising new structures, if any, were also relaxed in r²SCAN, and count where it finds them clearly lower. A still lower one isn't ruled out.", "The remaining notes are on the crystal's structure and ground state.", "r²SCAN puts Cu's and Ag's filled d levels too high, so such a compound's gap is typically 0.6 to 1.1 eV too narrow, and can close."], "caution": "Some of these results are doubtful; see the notes after them.", "values": {"host_band_gap_eV": 2.66, "stable_charges": [2, 1, 0, -1, -2, -3], "transition_levels": [{"charges": "+2/+1", "above_valence_band_eV": 0.36, "below_conduction_band_eV": 2.3}, {"charges": "+1/0", "above_valence_band_eV": 0.91, "below_conduction_band_eV": 1.76}, {"charges": "0/-1", "above_valence_band_eV": 1.06, "below_conduction_band_eV": 1.6}, {"charges": "-1/-2", "above_valence_band_eV": 1.71, "below_conduction_band_eV": 0.95}, {"charges": "-2/-3", "above_valence_band_eV": 1.94, "below_conduction_band_eV": 0.72}], "formation_energy_with_fermi_level_at_valence_band_top_eV": {"+3": 1.34, "+2": 1.29, "+1": 1.65, "0": 2.56, "-1": 3.62, "-2": 5.33, "-3": 7.27}, "formation_energy_with_fermi_level_in_mid_gap_eV": 2.29, "growth_for_these_energies": {"favours_the_defect": "most", "chemical_potentials_from_elements_at_0_K_eV": {"Ga": -2.29}, "in_equilibrium_with": ["the phases into which the crystal would decompose, in its place", "solid AgGaS₂ from the Materials Project", "solid AgS₂ (structure by analogy)"]}, "opposite_growth": {"chemical_potentials_from_elements_at_0_K_eV": {"Ga": -0.99}, "in_equilibrium_with": ["the phases into which the crystal would decompose, in its place", "elemental Ag", "solid AgGaS₂ from the Materials Project", "solid AgCd₂GaS₄ from the Materials Project", "solid CdGa₂S₄ from the Materials Project"], "adds_to_formation_energy_eV": 1.3}, "unpaired_electrons": {"+2": 1, "+1": 0, "0": 1, "-1": 0, "-2": 1, "-3": 0}, "capture_of_a_carrier": {"charge_before": 0, "captures": "electron", "zero_phonon_line_eV": 1.6, "relaxation_energy_eV": 0.19, "mean_phonon_energy_meV": null, "huang_rhys_factor": null, "classical_barrier_to_nonradiative_capture_eV": null, "emission_peak_if_radiative_eV": 1.42, "emission_width_at_300_K_eV": 0.23}}, "structure": {"cell": {"a": 6.421, "b": 6.683, "c": 7.917, "alpha": 90.15, "beta": 90.03, "gamma": 89.86}, "sites": [["Ag", "1a", 0, 0, 0], ["Ag", "1a", 0.4882, 0.3203, 0.515], ["Cd", "1a", 0.9903, 0.4999, 0.2605], ["Zn", "1a", 0.4889, 0.8412, 0.2557], ["Zn", "1a", 0.4868, 0.833, 0.7584], ["Zn", "1a", 0.9888, 0.4995, 0.7581], ["Ga", "1a", 0.4896, 0.3445, 1.0032], ["Ga", "1a", 0.985, 0.9879, 0.5137], ["S", "1a", 0.3424, 0.9647, 0.5087], ["S", "1a", 0.3532, 0.5067, 0.775], ["S", "1a", 0.3851, 0.5047, 0.2431], ["S", "1a", 0.3915, 0.0129, 0.0058], ["S", "1a", 0.8438, 0.3524, 0.9934], ["S", "1a", 0.8523, 0.8547, 0.2726], ["S", "1a", 0.8528, 0.823, 0.7412], ["S", "1a", 0.8839, 0.3138, 0.5241]], "relaxed_in": "r²SCAN", "starting_structure": "a calculated one from the Materials Project"}, "ground_state": {"method": "r²SCAN", "program": "our DFT code", "energy_above_hull_meV_per_atom": 8, "magnetic_order": "none"}, "notes_on_the_results": {"notes": ["Charges from +3 to −3 were calculated, in a supercell of 64 atoms whose images lie 12.2 Å apart. There, at one mean-value k-point, away from Γ, VASP relaxed 56 defect structures with PBEsol, and then, with r²SCAN, the best at each charge that the defect held. A relaxation stops, often at its first step in the second functional, once it is predicted to gain under 4 meV more in the first or 8 meV in the second, and that gain is counted. One that runs out of steps may have up to 50 meV left. The size correction (after Kumagai and Oba) uses a static permittivity of 8.6 to 9.0 by axis. Of two sites it is on the one that is lowest at a charge of −3, by 0.01 eV in PBEsol. Its other charges were started only there, and on another site its levels may differ.", "Aligned by the mean electrostatic potential, HSE06's valence-band top lies 0.47 eV below r²SCAN's, and its conduction-band bottom 0.21 eV above r²SCAN's, whose gap is 1.99 eV with the supercell's settings. Unless it is said below, a deep level stays put while those edges move, so its depth changes by that edge's shift.", "At a charge of −3, its 4 nearest S (at first 2.28 to 2.31 Å away) move about 0.05 Å inwards. At a charge of −2, with one unpaired electron and 55% of the atoms' spin on two S, its 4 nearest S (at first 2.28 to 2.31 Å away) move about 0.1 Å inwards. At a charge of −1, one S atom nearby moves 1.0 Å, and then has 1 S at 2.12 Å, 1 Zn at 2.42 Å and 1 Cd at 2.56 Å, while one other S atom moves 0.6 Å. At a charge of 0, with one unpaired electron and 49% of the atoms' spin on two S, its 4 nearest S (at first 2.28 to 2.31 Å away) move by up to 0.1 Å outwards and 0.5 Å inwards, and two S have formed a bond of 2.13 Å. At a charge of +1, one S atom nearby moves 1.9 Å towards the site, and then has 2 S at 2.10 Å.", "At a charge of +3 it or the atoms near it can rearrange, but the best such structure that was found misses being stable by 0.05 eV where it comes nearest: one S atom nearby moves 2.3 Å, into the empty site, and then has 3 S at 2.11 Å.", "These energies put the crystal 8 meV per atom above its competing phases of other formulas, which is within the functional's error, so it is taken as level with them, which narrows the chemical potentials' range or fixes them.", "At a charge of 0 the defect can capture an electron from the conduction-band bottom, which frees 1.60 eV. The atoms then move, by 10.2 amu^½ Å in mass-weighted distance, and give 0.19 eV to phonons, so the emission peaks at 1.42 eV. Of that relaxation, 0.11 eV is the correction for the cell's size, mostly for the ions' polarisation beyond it. The motion and its forces are only those within the cell. They relax too little within the cell for the phonons' energy to be told from noise, but by a classical estimate the band is 0.23 eV wide at half its height at 300 K. As it came, that energy is 34 meV, for a Huang–Rhys factor of 5.5, which is only for information. The two states' parabolas cross 2.7 eV up, which is the classical barrier to capture without light. Any error in HSE06's gap passes into these energies. With so little relaxation the barrier can't be told from noise either. In our tests in GaN, this method's emission peaks were 0.15 to 0.9 eV too low.", "With the Fermi level less than 0.24 eV below the conduction-band bottom its energy is below zero, so it would form until it had pushed the Fermi level back.", "The size correction reaches 2.3 eV, so the energy at a charge of −3 is less sure. The level (+2/+1) lies inside r²SCAN's own valence band, and would leave the gap if it moved with that edge to HSE06's. The charges 0 and −2 are stable by 0.11 eV at most, which is within this method's error, so they may not all be stable. Its structure at a charge of +2 isn't described here, and may differ by bonds that are broken or made. Only the nearest neighbours are listed, so longer bonds may be left out. HSE06 often makes so wide a gap too narrow, by a few tenths of an eV or, in the widest, by over 2 eV, so levels may lie further from one edge or both than is given, and one just inside the true gap may be missed. The edges' error also passes into the formation energies of charged states, and of those with a shallow or localised carrier."]}, "run_times": {"this_property": ["Our DFT code, r²SCAN single point (16 atoms, 36 k-points): 23 s on 4 vCPUs (AMD EPYC).", "Our DFT code, HSE06 single point with band energies (16 atoms, 36 k-points, bands at 1 k-point): 5.1 min on 16 vCPUs (AMD EPYC).", "Our DFT code, r²SCAN single point with band energies (16 atoms, 60 k-points, bands at 4 k-points): 17 s on 16 vCPUs (AMD EPYC).", "Our DFT code, r²SCAN DFPT Γ-point phonons, permittivity and Born charges with their ground state (16 atoms, 48 k-points, further k-points of its own for the field's response): 3.4 min on 16 vCPUs (AMD EPYC).", "pydefect, finite-size charge corrections, 71 runs: 2 to 3 s each on 4 vCPUs, summing to 2.8 min.", "Its runs, timed or not, include those on the perfect crystal, and any on an element, but not those behind its hull of competing phases."]}}